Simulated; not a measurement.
{"formula": "RbK2PdF5", "space_group": "P4/mbm", "property": "phonon spectrum", "method": {"name": "harmonic phonons by finite displacements in r²SCAN", "program": "Our DFT code for the forces and phonopy 4.13 for the interpolation, with our own scripts for the force constants and sums", "known_error": "In our tests of r²SCAN, 11 of 136 crystals with a measured structure had an imaginary mode, and in 7 crystals whose lowest mode was at 20i to 73i cm⁻¹, VASP's lay within 9 cm⁻¹ of it."}, "notes": ["The force constants are from frozen waves at 6 distinct wavevectors, on a superlattice that is at least 12 Å across.", "The LO–TO splitting is from Born charges and ε∞ found by perturbation theory in our DFT code with r²SCAN.", "The optical frequencies at Γ are without the shift of the longitudinal modes.", "The zone's boundary is listed only where a wave doubles the cell.", "The dispersion's lines are in the reciprocal axes of the conventional cell, and run from Γ up to the wave that doubles the primitive cell. A point with * is interpolated, which is least sure for the lowest branches, and can make a real mode imaginary. At ζ = 0 the longitudinal modes have their shift for that direction.", "A negative frequency is an imaginary one.", "The remaining notes are on the crystal's structure and ground state.", "In our tests on compounds of Rh, Ir, Pd, Pt or Au with oxygen or a halogen, the gap in r²SCAN was typically 30 to 50% narrower than HSE06's, which may itself be too wide."], "caution": "Some of these results are doubtful; see the notes after them.", "structure": {"cell": {"a": 7.154, "c": 6.215}, "sites": [["Rb", "2a", 0, 0, 0], ["K", "4h", 0.1725, 0.6725, 0.5], ["Pd", "2d", 0, 0.5, 0], ["F", "2b", 0, 0, 0.5], ["F", "8k", 0.363, 0.863, 0.2224]], "relaxed_in": "r²SCAN", "starting_structure": "a calculated one from the Materials Project"}, "values": {"has_imaginary_modes": true, "most_imaginary_frequency_cm-1": -17, "most_imaginary_at": "M", "highest_frequency_cm-1": 583, "optical_frequencies_at_gamma_cm-1": [8, 16, 63, 63, 76, 76, 77, 77, 86, 87, 87, 87, 92, 97, 97, 104, 112, 112, 114, 121, 129, 138, 138, 149, 158, 158, 172, 174, 182, 191, 194, 199, 199, 203, 203, 227, 229, 239, 239, 241, 243, 249, 249, 488, 488, 536, 538, 539, 542, 551, 551], "highest_longitudinal_frequency_at_gamma_cm-1": 583, "frequencies_at_zone_boundary_cm-1": {"M": [-17, -17, 52, 52, 59, 59, 60, 60, 64, 64, 75, 75, 81, 81, 84, 84, 87, 87, 115, 115, 125, 125, 141, 141, 144, 144, 151, 151, 158, 158, 165, 165, 186, 186, 205, 205, 212, 212, 236, 236, 242, 242, 252, 252, 255, 255, 488, 488, 538, 538, 540, 540, 558, 558], "X": [-7, -7, 45, 45, 45, 45, 69, 69, 76, 76, 79, 79, 82, 82, 82, 82, 100, 100, 115, 115, 117, 117, 134, 134, 135, 135, 151, 151, 157, 157, 179, 179, 188, 188, 201, 201, 215, 215, 234, 234, 242, 242, 248, 248, 254, 254, 488, 488, 536, 536, 540, 540, 563, 563], "Z": [30, 37, 53, 53, 54, 54, 56, 64, 64, 73, 73, 80, 87, 87, 88, 88, 95, 99, 107, 109, 119, 119, 133, 146, 146, 149, 157, 157, 164, 167, 180, 183, 190, 192, 202, 202, 216, 219, 219, 224, 224, 244, 244, 246, 249, 254, 496, 496, 535, 538, 541, 541, 543, 583], "A": [38, 38, 40, 40, 68, 68, 74, 74, 78, 78, 80, 80, 82, 82, 98, 98, 99, 99, 102, 102, 123, 123, 133, 133, 149, 149, 150, 150, 164, 164, 176, 176, 177, 177, 211, 211, 216, 216, 216, 216, 230, 230, 248, 248, 256, 256, 497, 497, 535, 535, 543, 543, 555, 555], "R": [42, 42, 46, 46, 59, 59, 70, 70, 71, 71, 78, 78, 82, 82, 88, 88, 95, 95, 122, 122, 129, 129, 130, 130, 139, 139, 154, 154, 165, 165, 177, 177, 186, 186, 208, 208, 217, 217, 219, 219, 229, 229, 248, 248, 252, 252, 496, 496, 534, 534, 544, 544, 558, 558]}, "dispersion_cm-1": {"(ζ, 0, 0)": {"ζ = 0": [0, 0, 0, 8, 16, 63, 63, 76, 76, 77, 83, 86, 87, 87, 88, 92, 97, 97, 104, 112, 114, 118, 121, 129, 138, 138, 149, 158, 163, 172, 174, 182, 191, 194, 199, 202, 203, 227, 229, 236, 239, 241, 242, 243, 249, 263, 488, 488, 536, 538, 539, 542, 551, 573], "ζ = 1/4*": [2, 10, 23, 24, 39, 58, 68, 68, 76, 76, 78, 84, 84, 84, 86, 88, 93, 109, 112, 112, 113, 116, 125, 130, 137, 144, 145, 150, 167, 168, 171, 183, 184, 192, 200, 202, 210, 222, 229, 238, 242, 243, 243, 244, 250, 260, 488, 488, 536, 537, 539, 541, 555, 570], "ζ = 11/24*": [-7, -6, 41, 42, 47, 49, 65, 72, 76, 76, 78, 80, 81, 82, 83, 83, 98, 102, 115, 116, 117, 117, 133, 133, 134, 137, 149, 153, 155, 159, 178, 180, 187, 188, 201, 202, 214, 216, 233, 235, 242, 242, 248, 248, 252, 255, 488, 488, 536, 536, 540, 540, 562, 564], "ζ = 1/2": [-7, -7, 45, 45, 45, 45, 69, 69, 76, 76, 79, 79, 82, 82, 82, 82, 100, 100, 115, 115, 117, 117, 134, 134, 135, 135, 151, 151, 157, 157, 179, 179, 188, 188, 201, 201, 215, 215, 234, 234, 242, 242, 248, 248, 254, 254, 488, 488, 536, 536, 540, 540, 563, 563]}, "(ζ, ζ, 0)": {"ζ = 0": [0, 0, 0, 8, 16, 63, 63, 76, 76, 77, 83, 86, 87, 87, 88, 92, 97, 97, 104, 112, 114, 118, 121, 129, 138, 138, 149, 158, 163, 172, 174, 182, 191, 194, 199, 202, 203, 227, 229, 236, 239, 241, 242, 243, 249, 263, 488, 488, 536, 538, 539, 542, 551, 573], "ζ = 1/4*": [-9, -4, 31, 32, 53, 61, 64, 65, 73, 74, 76, 76, 82, 83, 84, 89, 89, 105, 113, 116, 118, 119, 129, 132, 140, 144, 145, 147, 165, 167, 169, 177, 184, 190, 202, 204, 212, 218, 230, 239, 242, 243, 244, 247, 250, 261, 488, 488, 536, 539, 540, 541, 555, 567], "ζ = 1/2": [-17, -17, 52, 52, 59, 59, 60, 60, 64, 64, 75, 75, 81, 81, 84, 84, 87, 87, 115, 115, 125, 125, 141, 141, 144, 144, 151, 151, 158, 158, 165, 165, 186, 186, 205, 205, 212, 212, 236, 236, 242, 242, 252, 252, 255, 255, 488, 488, 538, 538, 540, 540, 558, 558]}, "(0, 0, ζ)": {"ζ = 0": [0, 0, 0, 8, 63, 63, 67, 76, 76, 77, 77, 86, 87, 87, 87, 92, 97, 97, 107, 112, 112, 114, 121, 129, 138, 138, 149, 158, 158, 174, 182, 191, 194, 199, 199, 203, 203, 217, 227, 229, 239, 239, 243, 249, 249, 249, 488, 488, 536, 538, 539, 551, 551, 583], "ζ = 1/4*": [14, 27, 27, 45, 63, 63, 63, 71, 71, 75, 79, 79, 82, 82, 83, 93, 94, 94, 110, 111, 115, 115, 131, 141, 141, 144, 149, 158, 158, 173, 183, 190, 193, 197, 201, 201, 208, 208, 221, 234, 234, 241, 247, 247, 249, 249, 491, 491, 536, 537, 541, 546, 546, 583], "ζ = 1/2": [30, 37, 53, 53, 54, 54, 56, 64, 64, 73, 73, 80, 87, 87, 88, 88, 95, 99, 107, 109, 119, 119, 133, 146, 146, 149, 157, 157, 164, 167, 180, 183, 190, 192, 202, 202, 216, 219, 219, 224, 224, 244, 244, 246, 249, 254, 496, 496, 535, 538, 541, 541, 543, 583]}}, "density_of_states": {"bin_width_cm-1": 40, "percent_of_modes": [4, 18, 16, 14, 10, 14, 8, 0, 0, 0, 0, 0, 4, 10, 1], "percent_imaginary": 0.4}, "mean_frequency_cm-1": null, "zero_point_energy_meV_per_atom": null, "vibrational_entropy_J_per_K_mol_atoms": null, "isochoric_heat_capacity_J_per_K_mol_atoms": null}, "ground_state": {"method": "r²SCAN", "program": "our DFT code", "energy_above_hull_meV_per_atom": 0, "magnetic_order": "none"}, "notes_on_the_results": {"notes": ["There are imaginary modes at 2 of the 6 wavevectors that were calculated. The lowest calculated mode is 17i cm⁻¹ at M. It has 57% of its kinetic energy on Rb and 43% on F, and moves the atoms mostly along c. F moves furthest. So the crystal would probably distort at 0 K, unless zero-point motion prevents it. Heat can make such a structure stable, which harmonic phonons can't show.", "The sums over the modes don't count as values, since they need every mode to be real. With every imaginary mode, which is 0.4% of all, taken as a real one of the same size, the sums over the zone give a mean frequency of 197 cm⁻¹, a zero-point energy of 36.6 meV per atom, and at 298 K an entropy of 34.9 and a heat capacity of 22.5 J/(K·mol of atoms). The lowest gap in the spectrum runs from 263 to 488 cm⁻¹."]}, "run_times": {"this_property": ["Our DFT code, r²SCAN single point (18 atoms, 64 k-points): 19 s on 4 vCPUs (AMD EPYC).", "Our DFT code, r²SCAN single point, 42 runs: from 10 s (18 atoms, 64 k-points) to 36 s (36 atoms, 32 k-points) on 16 vCPUs (AMD EPYC), summing to 17 min.", "Our DFT code, r²SCAN DFPT permittivity and Born charges with their ground state (18 atoms, 48 k-points, further k-points of its own for the field's response): 15 s on 16 vCPUs (AMD EPYC).", "phonopy, phonon spectrum and thermal properties from given force constants (18 atoms): 3 s on 4 vCPUs (AMD EPYC).", "phonopy, phonon density of states from given force constants (18 atoms): 2 s on 4 vCPUs (AMD EPYC).", "phonopy, phonon dispersion from given force constants (18 atoms): 1 s on 4 vCPUs (AMD EPYC).", "Together these used 4.5 vCPU-hours."]}}